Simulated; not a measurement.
{"formula": "Sc4C3", "space_group": "I-43d", "property": "a calculation that gave no result", "of": {"calculation": "a search for hops in a learned potential", "settings": {"ion": "C", "by": "interstitial"}}, "method": {"name": "a search for hops in a learned potential, for the crystal as relaxed in r²SCAN", "program": "UPET 0.3.1, and the DFT code"}, "notes": ["The remaining notes are on the crystal's structure and ground state.", "In an intermetallic compound, boride, carbide or silicide of a transition metal, the gap in r²SCAN can be too wide as well as too narrow."], "caution": "Some of these results are doubtful; see the notes after them.", "structure": {"cell": {"a": 7.203}, "sites": [["Sc", "16c", 0.0491, 0.0491, 0.0491], ["C", "12a", 0.375, 0, 0.25]], "relaxed_in": "r²SCAN", "starting_structure": "a calculated one from the Materials Project"}, "ground_state": {"method": "r²SCAN", "program": "dft", "energy_above_hull_meV_per_atom": 0, "magnetic_order": "none"}, "notes_on_the_results": {"notes": ["No barrier is given for interstitial C, since the search in the learned potential failed to reach the saddle of a hop that may decide the barrier, and a second search, in PET-OMat, gave no sound path either. So DFT had no sound path to calculate. The search ran in the learned potential PET-MAD, in a supercell of 56 atoms that repeats every 10.2 Å, with the crystal's lattice held. The interstitial and its saddles were then relaxed again in a cell of 224 atoms (14.4 Å), whose energies are given. The potential has no notion of charge. The interstitial is at (0.00, 0.25, 0.28), with 1 C at 1.33 Å. Energies are counted from the interstitial's lowest form. The lowest hops are one of 3.92 Å, with its saddle at 1.70 eV; one of 2.87 Å, at 1.73 eV; one of 3.60 Å, at 2.11 eV; one in which 2 atoms move together, by 2.86 and 2.86 Å, at 2.39 eV. Of 8 candidate hops, 4 were followed to a saddle. As the potential relaxes them, without DFT, the hops that it followed to a saddle cross the crystal in all three directions at 1.70 eV, which is at best an upper limit. That figure doesn't count as a value. Halfway along, and roughly relaxed by the potential in the smaller cell, one hop whose saddle wasn't reached lies at 1.20 eV. The search broke down there, so that is no result. Its band had its highest image at 7.40 eV when given up, which is no result either. The search was then repeated with PET-OMat as the potential. As the potential relaxes them, without DFT, the hops that it followed to a saddle cross the crystal in all three directions at 1.90 eV, which is at best an upper limit. That figure doesn't count as a value. Halfway along, and roughly relaxed by the potential in the smaller cell, one hop whose saddle wasn't reached lies at 1.09 eV. The search broke down there, so that is no result. Its band had its highest image at 29.09 eV when given up, which is no result either. Every barrier, place, length and energy here, but the perfect crystal's, comes from structures that the learned potential relaxed and DFT didn't. Fixed settings of the search for hops, unless a run says otherwise: BFGS relaxes the defect's forms to 0.015 eV/Å or for 150 steps, whichever comes first. A band starts with 5 to 9 images between its ends, and has springs of 1 eV/Å² and the improved tangent. FIRE moves it to 0.3 eV/Å or for 25 steps, and then, with its top image climbing and looser limits for the others, to 0.04 eV/Å or for 80 steps. A band that passes a resting place is split there. A top image that hasn't settled is then moved on its own, by BFGS. A hop is given up if its ends relax to other places, if over 0.12 eV/Å is left on its top image, or if an atom jumps over 2.2 Å between images. In a larger cell BFGS relaxes each form and saddle to 0.01 eV/Å or for 110 steps, with a saddle kept from moving along its band. Any band still running 120 minutes into the search is stopped, and so is any relaxation at 180 minutes. Within one search, any second potential only recalculates the energies, with no atom moved, and its figures aren't given here.", "In hindsight, the atoms don't move in step in the hop whose moves are 2.86 and 2.86 Å, though they're said to move together. At the top of its path, at least one of them has under a third of the fastest one's pace, for the length of its move."]}, "run_times": {"this_calculation": ["The learned potential PET-MAD, relaxations and nudged elastic bands for an interstitial's hops (57 atoms, at least 4 paths, minima and saddles relaxed again with 225 atoms): 32 min on 16 vCPUs (AMD EPYC).", "The learned potential PET-OMat, relaxations and nudged elastic bands for an interstitial's hops (57 atoms, at least 2 paths, minima and saddles relaxed again with 225 atoms): 43 min on 16 vCPUs (AMD EPYC).", "Together these used 20 vCPU-hours."]}}